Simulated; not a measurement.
{"formula": "ZrCoAl", "space_group": "P-62m", "property": "relaxed structure and formation energy", "method": {"name": "r²SCAN", "program": "dft", "known_error": "On magnetic metals in our tests, it missed measured formation enthalpies by 0.08 eV per atom and volumes by 2% on average. Its competing phases and elements may have used any of our builds. Put on one zero, their energies agreed within 0.13 meV per atom in nine of ten, but about one magnetic run in fifty ended in another state."}, "notes": ["A learned potential took the relaxation's first steps, and DFT finished it. No distortion of lower symmetry was looked for, except any that an order of spins or orbitals brings, so the crystal may be unstable against one.", "The hull is built from a list of measured and predicted phases of these elements, in the same method. Most of those were relaxed by a learned potential and then loosely by DFT, which in a few left the potential's cell as it was.", "In our tests the cohesive energies of 22 transition metals missed by 0.4 eV per atom on average, and a compound carries its elements' errors in proportion.", "The states at the Fermi level are averaged over about 0.1 eV.", "A label such as Co1 counts that element's sites, in the structure's order.", "The formation energy is relative to ω-Zr (lower in r²SCAN than its usual form), ferromagnetic fcc Co (lower in r²SCAN than its usual form) and fcc Al.", "r²SCAN puts the magnetic metals Cr, Fe and Co too low in energy beside many of their compounds, so one that has been made can seem unstable, most of all where that element is among its competing phases. In our tests, the formation energies of CoSb, Co₂P, Zr₂Co, HfCo₂, FeGe, FeSi and Cr₃Si lay about 0.1 to 0.2 eV per atom above measured ones, but those of Pt's alloys with Cr or Fe (CrPt₃, FePt, FePt₃ and Fe₃Pt) lay about as far below.", "r²SCAN can give a metal moments that are too large, or that the real one lacks, and can choose the wrong order."], "caution": "Some of these results are doubtful; see the notes after them.", "structure": {"cell": {"a": 7.038, "c": 3.304}, "sites": [["Zr", "3f", 0.407, 0, 0], ["Co", "1a", 0, 0, 0], ["Co", "2d", "1/3", "2/3", 0.5], ["Al", "3g", 0.7452, 0, 0.5]], "relaxed_in": "r²SCAN", "before_relaxation": {"source": "a calculated one from the Open Quantum Materials Database", "space_group": "P-62m", "cell": {"a": 6.85, "c": 3.48}, "sites": [["Zr", "3f", 0.4129, 0, 0], ["Co", "1a", 0, 0, 0], ["Co", "2d", "1/3", "2/3", 0.5], ["Al", "3g", 0.7519, 0, 0.5]]}}, "values": {"formation_energy_eV_per_atom": -0.514, "energy_above_hull_meV_per_atom": 9, "cohesive_energy_eV_per_atom": 5.18, "band_gap_eV": 0.0, "states_at_fermi_level_per_eV_per_atom": 0.58, "unenhanced_sommerfeld_coefficient_mJ_per_K2_per_mol_of_atoms": 1.38, "density_g_per_cm3": 6.22, "volume_Å3_per_atom": 15.75, "magnetic_order": "ferrimagnetic", "kind_of_order_is_decided_in_this_method": false, "net_moment_μB_per_formula_unit": 0.31, "dimensions_of_bonding": 3, "is_polar": false, "nearest_neighbours_Å": {"Co–Al": 2.44, "Zr–Co": 2.7}, "neighbours": {"Zr": "5 Co (4 at 2.70 and 1 at 2.86 Å), 6 Al (2 at 2.90 and 4 at 3.00 Å) and 2 Zr at 3.30 Å", "Co1": "6 Al at 2.44 Å and 3 Zr at 2.86 Å", "Co2": "3 Al at 2.67 Å and 6 Zr at 2.70 Å", "Al": "4 Co (2 at 2.44 and 2 at 2.67 Å) and 6 Zr (2 at 2.90 and 4 at 3.00 Å)"}, "shortest_distances_of_other_pairs_Å": {"Al–Al": 3.11, "Co–Co": 3.3}, "lowest_mixture_of_other_formulas": [{"formula": "Co2ZrAl", "space_group": "Fm-3m", "share_of_atoms": 0.667, "formation_energy_eV_per_atom": -0.513, "structure_is_from": "the Materials Project"}, {"formula": "Zr6Al7", "space_group": "R-3m", "share_of_atoms": 0.217, "formation_energy_eV_per_atom": -0.558, "structure_is_by_analogy": true}, {"formula": "Zr4Al3", "space_group": "P6/mmm", "share_of_atoms": 0.117, "formation_energy_eV_per_atom": -0.512, "structure_is_from": "the Materials Project"}], "energy_above_that_mixture_meV_per_atom": 9}, "notes_on_the_results": {"notes": ["Learned potentials relaxed some other structures of this formula and put them higher, and DFT didn't calculate them. The nearest is in space group Amm2, and is estimated to lie about 75 meV per atom higher.", "The relaxed crystal is itself among the listed phases, one built by analogy with a form of ZrCoGa.", "The magnetic order is undecided, since most of the net moment is that of Co spins, alone or in chains or layers, on which the other spins' couplings largely cancel, and no order was obtained that differs only in that these alternate."]}, "run_times": {"relaxation_and_ground_state": ["The learned potential PET-OMat, first guess at the structure, which DFT may not use (9 atoms): 13 s on 4 vCPUs (AMD EPYC).", "r²SCAN single point, 10 runs (9 atoms): from 8 s (275 k-points, light settings) to 34 s (735 k-points, spin-polarised) on 4 vCPUs, summing to 2.9 min.", "r²SCAN single point, 8 runs (spin-polarised): from 11 s (18 atoms, 150 k-points, light settings) to 38 s (18 atoms, 360 k-points) on 16 vCPUs (AMD EPYC), summing to 3.0 min.", "r²SCAN relaxation, unconverged (9 atoms, 396 k-points, spin-polarised, 26 steps): 7.1 min on 16 vCPUs (AMD EPYC).", "r²SCAN relaxation (9 atoms, 297 k-points, spin-polarised, 6 steps): 75 s on 16 vCPUs (AMD EPYC).", "r²SCAN relaxation, 3 runs (spin-polarised): from 13 s (9 atoms, 297 k-points, 5 steps) to 33 s (18 atoms, 144 k-points, 6 steps) on 16 vCPUs (AMD EPYC), summing to 64 s.", "r²SCAN single point with band energies (9 atoms, 720 k-points, bands at 210 k-points, spin-polarised): 28 s on 16 vCPUs (AMD EPYC).", "Together these used 3.6 vCPU-hours."]}}